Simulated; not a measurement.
{"formula": "Nb2MnGa3", "space_group": "R-3m", "property": "plasma frequency and Fermi velocity", "method": {"name": "r²SCAN", "program": "The DFT code and BoltzTraP2 26.3.1", "known_error": "In our tests on 28 metals, its plasma frequencies missed the measured ones by 13% in the median and were mostly too high, most of all in the magnets Fe and FeSn, at 1.7 and 2.6 times the measured."}, "notes": ["BoltzTraP2 interpolated the bands from 3534 irreducible k-points. The sums over the Fermi surface are at 300 K, without spin–orbit coupling, averaged over magnetic domains. The plasma frequency is Drude's, unscreened. All electrons are taken to have one mean free path λ, which isn't calculated. Correlations that make electrons heavier are left out.", "These are the figures of the magnetic order that is given, and can change much with that order.", "The remaining notes are on the crystal's structure and ground state.", "r²SCAN can give a metal moments that are too large, or that the real one lacks, and can choose the wrong order."], "values": {"plasma_frequency_eV": 2.03, "rms_fermi_velocity_1e5_m_per_s": 2.45, "resistivity_times_mean_free_path_1e-16_ohm_m2": 31.6, "lowest_plasma_frequency_eV": 1.94, "highest_plasma_frequency_eV": 2.07, "resistivity_times_mean_free_path_along_best_axis_1e-16_ohm_m2": 31.2, "resistivity_times_mean_free_path_along_worst_axis_1e-16_ohm_m2": 32.6}, "structure": {"cell": {"a": 5.094, "c": 12.193}, "sites": [["Nb", "6c", 0, 0, 0.3754], ["Mn", "3a", 0, 0, 0], ["Ga", "9d", 0.5, 0, 0.5]], "relaxed_in": "r²SCAN", "starting_structure": "a calculated one from the Alexandria database"}, "ground_state": {"method": "r²SCAN", "program": "dft", "energy_above_hull_meV_per_atom": 13, "magnetic_order": "antiferromagnetic"}, "notes_on_the_results": {"notes": ["The plasma frequency is 2.07 eV in the ab plane and 1.94 along c, with a root mean square of 2.03. On their own k-mesh, these sums have 0.40 states per eV and atom at the Fermi level.", "The resistivity times λ is 31.2 × 10⁻¹⁶ Ω m² in the ab plane and 32.6 along c, with a harmonic mean of 31.6."]}, "run_times": {"this_property": ["r²SCAN single point with band energies, 18 runs (24 atoms, 256 k-points, spin-polarised): from 56 s (bands at 64 k-points) to 4.3 min (bands at 441 k-points) on 16 vCPUs, summing to 55 min.", "BoltzTraP2, band interpolation and Boltzmann transport, 4 runs (24 atoms, 16 bands): from 3 s (158 irreducible k-points) to 12 s (1,236 irreducible k-points) on 4 vCPUs (AMD EPYC), summing to 22 s.", "BoltzTraP2, band interpolation and Boltzmann transport (24 atoms, 16 bands, 3,534 irreducible k-points): 33 s on 32 vCPUs (AMD EPYC).", "Together these used 15 vCPU-hours."]}}